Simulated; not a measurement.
{"formula": "Al4SiC4", "space_group": "P6_3mc", "property": "point defect", "of": {"defect": "Al on Si's site"}, "method": {"name": "HSE06 supercell at one k-point, with the atoms held where r²SCAN left them after a search in PBEsol, and corrected for its size", "program": "VASP 6.6.1, with our DFT code for the band gap and the permittivities, and pydefect 0.10.1 for the correction", "known_error": "This sort of defect wasn't checked systematically, but donors' levels deeper than 0.1 eV were 0.3 eV from measured ones on average, and anion vacancies' 0.5 eV."}, "notes": ["Charges from +1 to −1 were calculated, in a supercell of 126 atoms whose images lie 8.7 Å apart. There, at one mean-value k-point, away from Γ, VASP relaxed eight defect structures with PBEsol, and then, with r²SCAN, the best at each charge that the defect held. A relaxation stops, often at its first step in the second functional, once it is predicted to gain under 4 meV more in the first or 8 meV in the second, and that gain is counted. One that runs out of steps may have up to 50 meV left. The size correction (after Kumagai and Oba) uses a static permittivity of 13.6 to 16.2 by axis.", "The remaining notes are on the crystal's structure and ground state.", "The gap in r²SCAN is typically 20 to 30% too narrow, by our tests."], "caution": "Some of these results are doubtful; see the notes after them.", "structure": {"cell": {"a": 3.276, "c": 21.689}, "sites": [["Al", "2a", 0, 0, 0], ["Al", "2b", "1/3", "2/3", 0.0849], ["Al", "2b", "1/3", "2/3", 0.3035], ["Al", "2b", "1/3", "2/3", 0.8956], ["Si", "2a", 0, 0, 0.1858], ["C", "2a", 0, 0, 0.1], ["C", "2a", 0, 0, 0.3488], ["C", "2b", "1/3", "2/3", 0.2132], ["C", "2b", "1/3", "2/3", 0.9836]], "relaxed_in": "r²SCAN", "starting_structure": "a measured one from the Crystallography Open Database"}, "values": {"stable_charges": null, "transition_levels": null}, "ground_state": {"method": "r²SCAN", "program": "our DFT code", "energy_above_hull_meV_per_atom": 51, "magnetic_order": "none"}, "notes_on_the_results": {"notes": ["VASP then ran HSE06 on three of the defect's structures and on the perfect cell, with the atoms held. Those are the states that were stable in r²SCAN or might become so, and the hybrid hasn't tested any other charge. The valence-band top is the perfect cell's highest level, moved by r²SCAN's step from its k-point to the true top, and the gap of 1.9 eV is HSE06's by our DFT code.", "Its levels in HSE06 aren't settled, since not every run finished soundly.", "Counting from the valence-band top, the study from r²SCAN's energies, in the same gap, has (0/−1) at 0.10 eV.", "These further numbers aren't settled. By HSE06's own states, at 0 and −1, (0/−1) lies 0.30 eV above the valence-band top. The energy of so spread a hole depends on the cell. At its one k-point, the perfect crystal's highest filled level lies 0.08 eV below the valence-band top, and the hole gains up to 0.09 eV by exchange with itself.", "The remaining notes are on the crystal's structure and ground state.", "Learned potentials relaxed some other structures of this formula and put them higher, and DFT didn't calculate them, so one may still be lower."]}, "run_times": {"this_property": ["Our DFT code, r²SCAN single point (18 atoms, 98 k-points): 9 s on 4 vCPUs (Intel Xeon).", "Our DFT code, HSE06 single point (18 atoms, 128 k-points): 42 s on 16 vCPUs (AMD EPYC).", "Our DFT code, r²SCAN single point with band energies (18 atoms, 162 k-points, bands at 4 k-points): 12 s on 4 vCPUs (AMD EPYC).", "Our DFT code, r²SCAN DFPT Γ-point phonons, permittivity and Born charges with their ground state (18 atoms, 128 k-points, further k-points of its own for the field's response): 30 s on 16 vCPUs (AMD EPYC).", "pydefect, finite-size charge corrections, 11 runs: 2 to 4 s each on 4 vCPUs (AMD EPYC), summing to 39 s.", "Its runs, timed or not, include those on the perfect crystal, and the semilocal search for the defect's structures."]}}